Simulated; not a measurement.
{"step": "Al(acac)Cl* → Al(acac)* + Cl*", "abbreviations": {"acac": "acetylacetonate, C5H7O2"}, "face": "Ni₂Al₃(10-11)", "about": "Part of a network of reactions for the thermal atomic layer deposition of Ni2Al3 on itself. The slab was cut from the crystal at rev-vdW-DF2's lattice (a = 4.023, c = 4.895 Å), and is 8.5 Å thick, with its lowest 56% of atoms held and Al outermost. In rev-vdW-DF2 it had the lowest surface energy of 27 endings of 9 low-index faces that aren't polar, each in its smallest cell, at chemical potentials midway between those of the film's equilibria with its two neighbouring solids. In rev-vdW-DF2's tests of this slab with Cl, CO and an adatom, a finer k-mesh than the energies' moved an energy of adsorption by up to 0.01 eV (0.9%), a wider cell (where the site was the same) by 0.01 eV (0.9%), and more held layers by 0.04 eV (2.9%), where the percentages are of those energies' mean size.", "method": "Plane-wave PAW DFT in our DFT code. rev-vdW-DF2 made the structures and vibrations, from starts that learned potentials proposed, and r²SCAN+rVV10, optB88-vdW and RPBE are single points on those structures. optB88-vdW is close kin to rev-vdW-DF2, so their agreement shows little, and RPBE has no dispersion, so it binds large fragments too weakly. A star marks what is adsorbed. Each fragment is alone in its cell on a clean face, where a film that grows is crowded and rough. Energies are electronic, with no zero-point energy unless they say so. The slab is Al60Ni30, with its lowest 50 atoms held, in a cell of 1.21 nm² by 27.5 Å, with a dipole correction. Its k-mesh is 2×2 shifted for structures and 3×3 for energies, which are extrapolated from a Gaussian smearing of 0.2 eV. Each energy had a search for lower electronic states. rev-vdW-DF2's also tested for a magnet, and the other methods have spin only where it found one. Wavenumbers are with the slab held still, so by the reduced mass the stretch of a bond to one of its atoms is too low, by up to about half where that atom is much the lighter. Reactants and products are each at their lowest found, and apart, from runs that aren't among those timed here. Atoms count as bonded within 1.22 times the sum of their covalent radii plus 0.1 Å, and hollows of different stacking aren't told apart.", "search": "The learned potential PET-MAD began 18 scans and 40 guesses with the bonds half made, and refined the lowest, which it also tried at 24 other places. Another learned potential climbed from 32 copies of the lowest tops. DFT tried 3 of the lowest paths, and a lower one may exist. Moves between sites and conformers are taken to be faster than the step. One calculator jumped between all these structures, which is the likely cause of any warning on its trajectory's energy.", "known_errors": ["Against 15 barriers of small molecules on Ru, Rh, Ir and NiAl, derived from measurements (three are those of functionals that match molecular beams, one of them RPBE), the mean absolute error was 0.41 eV (46% of the mean size) in rev-vdW-DF2, 0.50 (55%) in r²SCAN+rVV10, 0.35 (39%) in optB88-vdW and 0.16 (18%) in RPBE. On average rev-vdW-DF2 put the 7 from the gas 0.56 eV (77%) too low, the 5 splittings on the surface 0.29 eV (31%) too low and the 3 recombinations 0.28 eV (22%) too high. In rev-vdW-DF2, 29 differences between them of over 0.2 eV (0.87 on average) were 58% off, and 86% had the right sign. So rev-vdW-DF2 missed our pass mark (0.2 eV and 25%, with differences under 50% off and 85% right in sign). RPBE met it. Trends between faces are barely tested. No measured case had a halogen, a precursor or a large ligand, or was on Mo or a silicide.", "In all 26 whole reactions that were checked against tabulated enthalpies (of metal halides, carbonyls and RuO₄), all four methods put the way from the gaseous precursor to the film too far uphill, by a mean 1.6 to 1.9 eV a molecule (47% to 57% of the mean size). Their spread doesn't show this error, and how it's shared among the steps is unknown.", "A random 162 steps were searched again on PET-MAD alone, about three times as hard and from another seed. In rev-vdW-DF2 its top was over 0.1 eV lower (about 14% of a typical barrier) in 24, and that much higher in 11. Only 10 of the lower ones were converged saddles that lead to the products, and those were at most 0.5 eV lower.", "As a test of the program alone, VASP made r²SCAN+rVV10 single points on the same structures for 1099 steps of smaller fragments without spin. Its barriers differed from our DFT code's by a mean 0.004 eV (0.6% of their mean size), and by at most 0.03."], "outcome": "The top is a saddle that was converged on DFT's forces, with a negative curvature along its mode. DFT relaxations from its two sides gave the structures before and after it. Those could stop at 0.05 eV/Å, so either may be a shelf and no true minimum.", "top_above_the_reactants_eV": {"rev-vdW-DF2": 0.61, "r²SCAN+rVV10": 0.67, "optB88-vdW": 0.66, "RPBE": 0.81, "range": "0.20 eV, 29% of their mean size (0.06 eV without RPBE)"}, "reaction_energy_eV": {"rev-vdW-DF2": 0.22, "r²SCAN+rVV10": 0.39, "optB88-vdW": 0.24, "RPBE": 0.35, "range": "0.17 eV, 57% of their mean size (0.17 eV without RPBE)", "signs": "agree"}, "rates": {"about": "By transition-state theory, at kT/h over the highest in free energy of the top and the two sides, with no tunnelling, diffusion or count of equivalent paths. Where two fragments meet, a constant is per site, and is to be multiplied by both coverages. The adsorbate's atoms vibrate harmonically on a rigid slab, with imaginary modes and those under 50 cm⁻¹ raised to that, which understates the entropy of what is loosely bound.", "°C": [200, 300, 400], "forward": {"rev-vdW-DF2_zero_point_change_to_the_top_eV": -0.03, "rev-vdW-DF2_prefactor_over_the_top_at_300_°C_per_s": "2.2e+12", "log10_rate_constant_per_s": {"rev-vdW-DF2": [6.1, 7.2, 8.0], "r²SCAN+rVV10": [5.4, 6.7, 7.5], "optB88-vdW": [5.6, 6.8, 7.6], "RPBE": [3.9, 5.4, 6.5], "range": [2.2, 1.8, 1.5], "range_without_RPBE": [0.7, 0.5, 0.5]}}, "backward": {"rev-vdW-DF2_zero_point_change_to_the_top_eV": 0.01, "rev-vdW-DF2_prefactor_over_the_top_at_300_°C_per_s": "1.3e+12", "log10_rate_constant_per_s": {"rev-vdW-DF2": [7.9, 8.6, 9.1], "r²SCAN+rVV10": [9.0, 9.5, 9.9], "optB88-vdW": [7.5, 8.3, 8.9], "RPBE": [7.1, 7.9, 8.6], "range": [1.9, 1.6, 1.3], "range_without_RPBE": [1.5, 1.2, 1.0]}}}, "in_rev-vdW-DF2": {"apart": {"Al(acac)Cl*": "Al to 2 Al; C to 1 Al; O to 1 Al (×2)", "Al(acac)*": "Al to 2 Al; O to 1 Al (×2); C to 1 Al", "Cl*": "Cl to 2 Al"}, "along_the_path": {"before": {"eV_against_the_top_on_the_structures_mesh": -0.36, "parting_Al1–Cl16_Å": 2.14, "bonded": "Al to 4 Al and 1 Ni; C to 1 Al; O to 1 Al (×2)"}, "top": {"eV_against_the_top_on_the_structures_mesh": 0.0, "parting_Al1–Cl16_Å": 2.56, "bonded": "Al to 4 Al; C to 1 Al; O to 1 Al (×2); Cl to 1 Al"}, "after": {"eV_against_the_top_on_the_structures_mesh": -0.18, "parting_Al1–Cl16_Å": 3.82, "bonded": "Al to 2 Al; C to 1 Al; O to 1 Al (×2); Cl to 2 Al"}}, "at_the_top": {"bonds_to_the_slab_Å": {"Al1–Al(s)": [2.68, 2.71, 3.0, 3.06], "C6–Al(s)": [2.14], "O7–Al(s)": [1.88], "O15–Al(s)": [1.9], "Cl16–Al(s)": [2.34]}, "own_bonds_Å": {"C2–C6": 1.52, "Al1–O7": 1.89, "C6–O7": 1.49, "C6–C8": 1.48, "C8–C10": 1.35, "C10–C11": 1.49, "Al1–O15": 1.89, "C10–O15": 1.41, "Al1–Cl16": 2.56}, "bader_charge_e": -2.17, "bader_charges_e": {"Al1": 1.27, "C2": 0.03, "C6": -0.1, "O7": -1.43, "C8": -0.05, "C10": 0.37, "C11": 0.04, "O15": -1.45, "Cl16": -0.87}, "work_function_eV": {"clean": 3.87, "with_it": 3.72}, "largest_move_of_a_slab_atom_Å": 0.36, "wavenumbers_cm-1": "30 80 92 103 122 150 175 185 192 221 233 251 256 296 338 359 368 402 461 498 535 564 687 742 821 860 923 989 1007 1015 1049 1139 1167 1276 1345 1359 1407 1414 1428 1437 1617 2901 2911 2954 2959 2991 3027 3063", "structure_Å": "Al1 0.00 0.00 1.95; C2 -2.93 2.62 3.02; H3 -2.75 2.05 3.95; H4 -3.83 2.19 2.54; H5 -3.16 3.67 3.29; C6 -1.73 2.57 2.09; O7 -1.50 1.13 1.77; C8 -0.52 3.14 2.71; H9 -0.69 4.04 3.32; C10 0.75 2.69 2.65; C11 1.91 3.24 3.41; H12 2.27 2.49 4.14; H13 2.75 3.45 2.74; H14 1.63 4.15 3.95; O15 1.08 1.55 1.89; Cl16 2.27 -1.11 2.39; Al(s) -0.73 -1.87 0.17; Al(s) 1.99 -1.40 0.09; Al(s) -1.67 0.72 -0.06; Al(s) 1.43 1.83 0.04; Al(s) -2.09 3.57 0.23"}}, "doubts": ["Some of these results are doubtful; see the notes after them."], "notes_on_the_results": {"doubts": ["On a rigid slab the saddle has no imaginary mode, so its lowest one is left out of the rates."]}, "run_times": ["a search for a fragment's poses with the learned potential PET-MAD (106 atoms): 927 s on 16 vCPUs (Intel Xeon).", "a search for a step's saddles with the learned potential PET-MAD (106 atoms): 649 s on 16 vCPUs (AMD EPYC).", "rev-vdW-DF2 search for a saddle and its ends in our DFT code, with the learned potential PET-MAD choosing the steps, 2 runs (106 atoms): 452 to 1,227 s each on 16 vCPUs (AMD EPYC, Intel Xeon).", "rev-vdW-DF2 relaxation of a slab in our DFT code (90 atoms): 31 s on 16 vCPUs (AMD EPYC).", "rev-vdW-DF2 single point on a slab in our DFT code, with a search for lower electronic states, 3 runs (90 to 106 atoms): 22 to 587 s each on 16 vCPUs (AMD EPYC, Intel Xeon).", "r²SCAN+rVV10 single point on a slab in our DFT code, with a search for lower electronic states, 2 runs (90 to 106 atoms): 209 to 217 s each on 16 vCPUs (AMD EPYC, Intel Xeon).", "optB88-vdW single point on a slab in our DFT code, with a search for lower electronic states, 2 runs (90 to 106 atoms): 123 to 157 s each on 16 vCPUs (Intel Xeon).", "RPBE single point on a slab in our DFT code, with a search for lower electronic states, 2 runs (90 to 106 atoms): 61 to 205 s each on 16 vCPUs (Intel Xeon).", "searches for saddles and their ends with a learned potential, and not DFT (106 atoms): 28 s on one shared H100.", "rev-vdW-DF2 force constants of an adsorbate by finite differences in our DFT code, 3 runs (106 atoms): 332 to 1,266 s each on 16 vCPUs (AMD EPYC, Intel Xeon)."]}